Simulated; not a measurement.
{"material": "La₀.₅Bi₀.₅GaO₃/KTaO₃ on La₀.₅Bi₀.₅GaO₃(001)", "family": "junctions of perovskite oxides", "design": {"substrate": "La0.5Bi0.5GaO3", "face": "001", "first": "La0.5Bi0.5GaO3", "second": "KTaO3"}, "junction": "La₀.₅Bi₀.₅GaO₃/KTaO₃ on La₀.₅Bi₀.₅GaO₃(001)", "structure": "perovskite", "substrate": "La₀.₅Bi₀.₅GaO₃", "face": "(001)", "method": {"program": "dft", "version": "0.2.0 for most permittivities and relaxations of superlattices", "settings": "PAW at 520 eV. Each layer is relaxed in r²SCAN as a strained bulk crystal. Its band edges are those of a dielectric-dependent hybrid, which is PBE0 with its share of exact exchange set once to the inverse of the layer's electronic permittivity in r²SCAN. r²SCAN adds the shifts from a finer k-mesh and from spin–orbit coupling. The potentials at the atoms of an r²SCAN superlattice line up the two layers, whose middles are held while the interfaces relax, and the barriers are the mean of its two interfaces'."}, "check_against_measurements": {"summary": "The barrier for holes was compared with five measured junctions (Schafranek et al., 2011; Treske et al., 2015; Baniecki et al., 2017; Kim et al., 2019; Hoffmann et al., 2026), which are too few for a verdict. Two of the five are photoemission values that their authors think 0.3 and 0.4 eV too small, and two more junctions were left out since laboratories disagree. Its mean error was 0.58 eV in a value, more than the measured values' mean size of 0.34 eV, and 0.43 eV in a change between two junctions, which beats predicting no change (0.73 eV) only through one of the five. Two barriers calculated as 1.1 eV were measured as 0.16 and 0.30 eV, and one calculated as −0.54 eV as 0.15 eV. HSE06, which hadn't been chosen beforehand, did better on the same five, with 0.37 eV in a value and 0.16 eV in a change. The barrier for electrons did worse than predicting no change, with a mean error of 1.2 eV on six junctions, whose values were derived from valence offsets and gaps, or from tunnelling fits that their authors call underestimates (Kim et al., 2017 and 2019; Cho et al., 2021). Alloys and the gaps are unchecked.", "properties": {"barrier for holes": {"bar": "missed, with too few cases, an error in a change of 0.43 eV, against a bar of 0.35 and 0.73 for predicting no change, and an error in a value of 0.58 eV, against a bar of 0.17", "least_change_taken_as_resolved": "0.75 eV"}}, "failed": {"barrier for electrons": "an error in a change of 0.83 eV, against a bar of 0.13 and 0.27 for predicting no change"}}, "warnings": "An alloy is one small ordered cell, the interfaces are undoped, and the atoms don't vibrate. Whether a layer could be grown, or would relax its strain, separate or take another structure, is untested. Each bulk layer keeps a centre of inversion, so a ferroelectric is calculated unpolarised. The superlattice's free planes can polarise. In five junctions with a titanate, barring their moves in the plane changed the r²SCAN line-up by up to 0.05 eV. Relaxed in the DFT code's r²SCAN, eleven alloys' lattice constants lay from 0.1% below to 0.8% above the interpolated ones, so an alloy's strains can be out by that much. Two B cations in equal amounts are in rock-salt order, whose gap may be far from a random alloy's. The layers share an AO plane at one interface and a BO₂ plane at the other, and the barriers are the mean of the two. Those planes leave no charge even where the cations' valences differ, so any electron gas is left out.", "definitions": "The barrier for electrons is the second layer's conduction edge less the first's, and that for holes is the first's valence edge less the second's. Of the four methods, the last is the result, and the only one that the check against measurements speaks of. The substrate only sets the lattice in the plane. Strain is positive under tension, against a lattice that in an alloy is interpolated linearly between calculated ones.", "barriers_from_the_first_layer_into_the_second_eV": {"r²SCAN": {"electrons": -1.774, "holes": 0.619}, "HSE06": {"electrons": -1.717, "holes": 0.765}, "dielectric-dependent hybrid": {"electrons": -1.666, "holes": 0.833}, "that hybrid with spin–orbit coupling": {"electrons": -1.044, "holes": 0.828}}, "calculated_alignment": "staggered (type II)", "layers": [{"material": "La₀.₅Bi₀.₅GaO₃", "is_an_ordered_model_of_an_alloy": true, "strains_along_the_cell_vectors_in_the_plane_percent": [0.0, 0.0], "principal_strains_in_the_plane_percent": [0.0, 0.0], "strain_along_the_growth_percent": 0.23, "mean_bonds_A": {"Ga–O": 1.99}, "mean_B_O_B_angles_degrees": {"in the plane": 155.5, "across the plane": 155.4}, "electronic_permittivity_r2scan": 5.34, "share_of_exact_exchange": 0.187, "orbitals_of_the_edges_r2scan": {"valence": {"O 2p": 0.841, "La 4f": 0.006, "Bi 6s": 0.134}, "conduction": {"O 2s": 0.064, "O 2p": 0.128, "Ga 4p": 0.022, "La 5d": 0.074, "La 4f": 0.077, "Bi 6p": 0.629}}, "gap_eV": {"r²SCAN": 3.845, "HSE06": 4.605, "dielectric-dependent hybrid": 4.843, "that hybrid with spin–orbit coupling": 4.082}, "structure_before_relaxing_A": {"symbols": ["O", "O", "O", "O", "O", "O", "O", "O", "O", "O", "O", "O", "Ga", "Ga", "Ga", "Ga", "La", "Bi", "La", "Bi"], "cell": [[5.497, 0.0, 0.0], [0.0, 5.497, 0.0], [0.0, 0.0, 7.774]], "positions": [[1.236825, 1.511675, -0.194348], [3.985325, 1.236825, 0.194348], [1.511675, 4.260175, -0.194348], [4.260175, 3.985325, 0.194348], [0.274852, 0.0, 1.9435], [2.473648, 2.7485, 1.9435], [1.236825, 1.511675, 4.081348], [3.985325, 1.236825, 3.692652], [1.511675, 4.260175, 4.081348], [4.260175, 3.985325, 3.692652], [-0.274852, 0.0, 5.8305], [3.023352, 2.7485, 5.8305], [0.0, 0.0, 0.0], [2.7485, 2.7485, 0.0], [0.0, 0.0, 3.887], [2.7485, 2.7485, 3.887], [2.7485, 0.0, 1.9435], [0.0, 2.7485, 1.9435], [2.7485, 0.0, 5.8305], [0.0, 2.7485, 5.8305]]}, "structure_after_relaxing_A": {"symbols": ["O", "O", "O", "O", "O", "O", "O", "O", "O", "O", "O", "O", "Ga", "Ga", "Ga", "Ga", "La", "Bi", "La", "Bi"], "cell": [[5.497, 0.0, 0.0], [0.0, 5.497, 0.0], [0.0, 0.0, 7.791806]], "positions": [[1.163069, 1.584994, 7.469744], [3.906419, 1.161682, 0.267566], [1.590581, 4.335318, 7.524239], [4.333931, 3.912006, 0.322061], [0.373529, 0.149759, 1.947951], [2.302505, 2.785338, 1.947951], [1.163069, 1.584994, 4.217964], [3.906419, 1.161682, 3.628336], [1.590581, 4.335318, 4.163469], [4.333931, 3.912006, 3.573842], [5.123471, -0.149759, 5.843854], [3.194495, 2.711662, 5.843854], [-0.0, -0.0, 0.0], [2.7485, 2.7485, 0.0], [-0.0, -0.0, 3.895903], [2.7485, 2.7485, 3.895903], [2.793052, -0.176911, 1.947951], [-0.011001, 2.513268, 1.947951], [2.703948, 0.176911, 5.843854], [0.011001, 2.983732, 5.843854]]}}, {"material": "KTaO₃", "is_an_ordered_model_of_an_alloy": false, "strains_along_the_cell_vectors_in_the_plane_percent": [-2.59, -2.59], "principal_strains_in_the_plane_percent": [-2.59, -2.59], "strain_along_the_growth_percent": 0.99, "mean_bonds_A": {"Ta–O": 1.967}, "mean_B_O_B_angles_degrees": {"in the plane": 180.0, "across the plane": 180.0}, "electronic_permittivity_r2scan": 4.85, "share_of_exact_exchange": 0.206, "orbitals_of_the_edges_r2scan": {"valence": {"O 2p": 0.999}, "conduction": {"Ta 5d": 1.0}}, "gap_eV": {"r²SCAN": 2.691, "HSE06": 3.652, "dielectric-dependent hybrid": 4.011, "that hybrid with spin–orbit coupling": 3.866}, "structure_before_relaxing_A": {"symbols": ["O", "O", "O", "O", "O", "O", "O", "O", "O", "O", "O", "O", "Ta", "Ta", "Ta", "Ta", "K", "K", "K", "K"], "cell": [[5.497, 0.0, 0.0], [0.0, 5.497, 0.0], [0.0, 0.0, 8.106502]], "positions": [[1.236825, 1.511675, -0.202673], [3.985325, 1.236825, 0.202673], [1.511675, 4.260175, -0.202673], [4.260175, 3.985325, 0.202673], [0.274836, 0.0, 2.026625], [2.473664, 2.7485, 2.026625], [1.236825, 1.511675, 4.255924], [3.985325, 1.236825, 3.850578], [1.511675, 4.260175, 4.255924], [4.260175, 3.985325, 3.850578], [-0.274836, 0.0, 6.079876], [3.023336, 2.7485, 6.079876], [0.0, 0.0, 0.0], [2.7485, 2.7485, 0.0], [0.0, 0.0, 4.053251], [2.7485, 2.7485, 4.053251], [2.7485, 0.0, 2.026625], [0.0, 2.7485, 2.026625], [2.7485, 0.0, 6.079876], [0.0, 2.7485, 6.079876]]}, "structure_after_relaxing_A": {"symbols": ["O", "O", "O", "O", "O", "O", "O", "O", "O", "O", "O", "O", "Ta", "Ta", "Ta", "Ta", "K", "K", "K", "K"], "cell": [[5.497, 0.0, 0.0], [0.0, 5.497, 0.0], [0.0, 0.0, 8.059129]], "positions": [[1.374089, 1.374411, 8.059173], [4.122589, 1.374089, -4.5e-05], [1.374411, 4.122911, 8.059173], [4.122911, 4.122589, -4.5e-05], [-4.8e-05, -1.2e-05, 2.014782], [2.748548, 2.748488, 2.014782], [1.374089, 1.374411, 4.02952], [4.122589, 1.374089, 4.029609], [1.374411, 4.122911, 4.02952], [4.122911, 4.122589, 4.029609], [5.497048, 1.2e-05, 6.044347], [2.748452, 2.748512, 6.044347], [0.0, 0.0, 0.0], [2.7485, 2.7485, 0.0], [0.0, 0.0, 4.029564], [2.7485, 2.7485, 4.029564], [2.748522, -4e-06, 2.014782], [-2.2e-05, 2.748496, 2.014782], [2.748478, 4e-06, 6.044347], [2.2e-05, 2.748504, 6.044347]]}}], "superlattice": {"thicknesses_A": {"KTaO₃": 22.2, "La₀.₅Bi₀.₅GaO₃": 25.3}, "atoms_held": [1, 3, 6, 8, 11, 14, 17, 20, 23, 26, 29, 31, 34, 36, 39, 42, 45, 48, 51, 53, 56, 59, 63, 66, 70, 73, 76, 79, 82, 85, 89, 92, 95, 98, 102, 105, 108, 111, 115, 118], "structure_before_relaxing_A": {"symbols": ["O", "O", "O", "O", "O", "O", "O", "O", "O", "O", "O", "O", "O", "O", "O", "O", "O", "O", "O", "O", "O", "O", "O", "O", "O", "O", "O", "O", "O", "O", "O", "O", "O", "Ta", "Ta", "Ta", "Ta", "Ta", "Ta", "Ta", "Ta", "Ta", "Ta", "Ta", "K", "K", "K", "K", "K", "K", "K", "K", "K", "K", "K", "O", "O", "O", "O", "O", "O", "O", "O", "O", "O", "O", "O", "O", "O", "O", "O", "O", "O", "O", "O", "O", "O", "O", "O", "O", "O", "O", "O", "O", "O", "O", "O", "O", "O", "O", "O", "O", "O", "O", "Ga", "Ga", "Ga", "Ga", "Ga", "Ga", "Ga", "Ga", "Ga", "Ga", "Ga", "Ga", "Ga", "La", "La", "La", "Bi", "Bi", "Bi", "La", "La", "La", "La", "Bi", "Bi", "Bi"], "cell": [[5.497, 0.0, 0.0], [0.0, 5.497, 0.0], [0.0, 0.0, 47.485974]], "positions": [[1.374089, 1.374411, 4.4e-05], [1.374089, 1.374411, 8.059173], [1.374089, 1.374411, 16.118302], [4.122589, 1.374089, 8.059084], [4.122589, 1.374089, 16.118213], [1.374411, 4.122911, 4.4e-05], [1.374411, 4.122911, 8.059173], [1.374411, 4.122911, 16.118302], [4.122911, 4.122589, 8.059084], [4.122911, 4.122589, 16.118213], [5.496952, 5.496988, 2.014782], [5.496952, 5.496988, 10.073911], [5.496952, 5.496988, 18.13304], [2.748548, 2.748488, 2.014782], [2.748548, 2.748488, 10.073911], [2.748548, 2.748488, 18.13304], [1.374089, 1.374411, 4.02952], [1.374089, 1.374411, 12.088649], [1.374089, 1.374411, 20.147778], [4.122589, 1.374089, 4.029609], [4.122589, 1.374089, 12.088738], [4.122589, 1.374089, 20.147867], [1.374411, 4.122911, 4.02952], [1.374411, 4.122911, 12.088649], [1.374411, 4.122911, 20.147778], [4.122911, 4.122589, 4.029609], [4.122911, 4.122589, 12.088738], [4.122911, 4.122589, 20.147867], [4.8e-05, 1.2e-05, 6.044347], [4.8e-05, 1.2e-05, 14.103476], [2.748452, 2.748512, 6.044347], [2.748452, 2.748512, 14.103476], [2.748452, 2.748512, 22.162605], [-0.0, -0.0, 0.0], [-0.0, -0.0, 8.059129], [-0.0, -0.0, 16.118258], [2.7485, 2.7485, 8.059129], [2.7485, 2.7485, 16.118258], [-0.0, -0.0, 4.029564], [-0.0, -0.0, 12.088693], [-0.0, -0.0, 20.147822], [2.7485, 2.7485, 4.029564], [2.7485, 2.7485, 12.088693], [2.7485, 2.7485, 20.147822], [2.748522, 5.496996, 2.014782], [2.748522, 5.496996, 10.073911], [2.748522, 5.496996, 18.13304], [5.496978, 2.748496, 2.014782], [5.496978, 2.748496, 10.073911], [5.496978, 2.748496, 18.13304], [2.748478, 4e-06, 6.044347], [2.748478, 4e-06, 14.103476], [2.2e-05, 2.748504, 6.044347], [2.2e-05, 2.748504, 14.103476], [2.2e-05, 2.748504, 22.162605], [1.163069, 1.584994, 23.788495], [1.163069, 1.584994, 31.580301], [1.163069, 1.584994, 39.372107], [3.906419, 1.161682, 24.378123], [3.906419, 1.161682, 32.169929], [3.906419, 1.161682, 39.961735], [3.906419, 1.161682, 0.267566], [1.590581, 4.335318, 23.84299], [1.590581, 4.335318, 31.634796], [1.590581, 4.335318, 39.426602], [4.333931, 3.912006, 24.432618], [4.333931, 3.912006, 32.224424], [4.333931, 3.912006, 40.01623], [4.333931, 3.912006, 0.322061], [0.373529, 0.149759, 26.058508], [0.373529, 0.149759, 33.850314], [0.373529, 0.149759, 41.64212], [2.302505, 2.785338, 26.058508], [2.302505, 2.785338, 33.850314], [2.302505, 2.785338, 41.64212], [1.163069, 1.584994, 28.328521], [1.163069, 1.584994, 36.120327], [1.163069, 1.584994, 43.912133], [3.906419, 1.161682, 27.738893], [3.906419, 1.161682, 35.530699], [3.906419, 1.161682, 43.322505], [1.590581, 4.335318, 28.274026], [1.590581, 4.335318, 36.065832], [1.590581, 4.335318, 43.857638], [4.333931, 3.912006, 27.684399], [4.333931, 3.912006, 35.476205], [4.333931, 3.912006, 43.268011], [5.123471, 5.347241, 22.162605], [5.123471, 5.347241, 29.954411], [5.123471, 5.347241, 37.746217], [5.123471, 5.347241, 45.538023], [3.194495, 2.711662, 29.954411], [3.194495, 2.711662, 37.746217], [3.194495, 2.711662, 45.538023], [-0.0, -0.0, 24.110557], [-0.0, -0.0, 31.902363], [-0.0, -0.0, 39.694169], [2.7485, 2.7485, 24.110557], [2.7485, 2.7485, 31.902363], [2.7485, 2.7485, 39.694169], [2.7485, 2.7485, 0.0], [-0.0, -0.0, 28.00646], [-0.0, -0.0, 35.798266], [-0.0, -0.0, 43.590072], [2.7485, 2.7485, 28.00646], [2.7485, 2.7485, 35.798266], [2.7485, 2.7485, 43.590072], [2.793052, 5.320089, 26.058508], [2.793052, 5.320089, 33.850314], [2.793052, 5.320089, 41.64212], [5.485999, 2.513268, 26.058508], [5.485999, 2.513268, 33.850314], [5.485999, 2.513268, 41.64212], [2.703948, 0.176911, 22.162605], [2.703948, 0.176911, 29.954411], [2.703948, 0.176911, 37.746217], [2.703948, 0.176911, 45.538023], [0.011001, 2.983732, 29.954411], [0.011001, 2.983732, 37.746217], [0.011001, 2.983732, 45.538023]]}, "structure_after_relaxing_A": {"symbols": ["O", "O", "O", "O", "O", "O", "O", "O", "O", "O", "O", "O", "O", "O", "O", "O", "O", "O", "O", "O", "O", "O", "O", "O", "O", "O", "O", "O", "O", "O", "O", "O", "O", "Ta", "Ta", "Ta", "Ta", "Ta", "Ta", "Ta", "Ta", "Ta", "Ta", "Ta", "K", "K", "K", "K", "K", "K", "K", "K", "K", "K", "K", "O", "O", "O", "O", "O", "O", "O", "O", "O", "O", "O", "O", "O", "O", "O", "O", "O", "O", "O", "O", "O", "O", "O", "O", "O", "O", "O", "O", "O", "O", "O", "O", "O", "O", "O", "O", "O", "O", "O", "Ga", "Ga", "Ga", "Ga", "Ga", "Ga", "Ga", "Ga", "Ga", "Ga", "Ga", "Ga", "Ga", "La", "La", "La", "Bi", "Bi", "Bi", "La", "La", "La", "La", "Bi", "Bi", "Bi"], "cell": [[5.497, 0.0, 0.0], [0.0, 5.497, 0.0], [0.0, 0.0, 47.485974]], "positions": [[1.399892, 1.364376, -0.232648], [1.374089, 1.374411, 8.059173], [1.358841, 1.38683, 16.106607], [4.122589, 1.374089, 8.059084], [4.109305, 1.361044, 16.115985], [1.410101, 4.158857, -0.207123], [1.374411, 4.122911, 8.059173], [1.385885, 4.135266, 16.100905], [4.122911, 4.122589, 8.059084], [4.133608, 4.109789, 16.124213], [5.567183, 5.512228, 2.022286], [5.496952, 5.496988, 10.073911], [5.519657, 5.491814, 18.125576], [2.687435, 2.74552, 2.0508], [2.748548, 2.748488, 10.073911], [2.719581, 2.738955, 18.123994], [1.369927, 1.371977, 4.067526], [1.374089, 1.374411, 12.088649], [1.597133, 1.13874, 20.264004], [4.130448, 1.37412, 4.018325], [4.122589, 1.374089, 12.088738], [4.3021, 1.546327, 20.081843], [1.368365, 4.132007, 4.061495], [1.374411, 4.122911, 12.088649], [1.203302, 3.945906, 20.174735], [4.128432, 4.133757, 4.011948], [4.122911, 4.122589, 12.088738], [3.898707, 4.33562, 20.154646], [-0.012304, 0.000947, 6.057158], [4.8e-05, 1.2e-05, 14.103476], [2.757888, 2.751788, 6.061445], [2.748452, 2.748512, 14.103476], [2.841266, 2.735204, 22.087017], [-0.010281, 0.032142, 0.122639], [0.0, 0.0, 8.059129], [0.000152, 0.000353, 16.104797], [2.7485, 2.7485, 8.059129], [2.745197, 2.748369, 16.107745], [0.004079, 0.004934, 4.104328], [0.0, 0.0, 12.088693], [-0.009751, -0.003922, 20.141957], [2.743732, 2.751903, 3.97278], [2.7485, 2.7485, 12.088693], [2.752966, 2.744094, 20.146955], [2.761017, 5.50028, 2.007996], [2.748522, 5.496996, 10.073911], [2.745667, 5.499792, 18.089539], [5.484173, 2.765008, 1.985516], [5.496978, 2.748496, 10.073911], [5.493912, 2.754851, 18.0839], [2.749185, 0.001881, 6.050243], [2.748478, 4e-06, 14.103476], [-0.001097, 2.750972, 6.049422], [2.2e-05, 2.748504, 14.103476], [0.00953, 2.736398, 22.317063], [1.41071, 1.339762, 24.054851], [1.163069, 1.584994, 31.580301], [1.152095, 1.595456, 39.395775], [4.040409, 1.266328, 24.253619], [3.906419, 1.161682, 32.169929], [3.894042, 1.156267, 39.931176], [4.117271, 1.373052, -0.015166], [1.502676, 4.225532, 23.998847], [1.590581, 4.335318, 31.634796], [1.583137, 4.332251, 39.430958], [4.100936, 4.141415, 24.282569], [4.333931, 3.912006, 32.224424], [4.318391, 3.927152, 40.0023], [4.127176, 4.12843, -0.00256], [0.27315, 0.169924, 26.109092], [0.373529, 0.149759, 33.850314], [0.341316, 0.159313, 41.613283], [2.395977, 2.760373, 26.110333], [2.302505, 2.785338, 33.850314], [2.337872, 2.769694, 41.626218], [1.089572, 1.654493, 28.222648], [1.163069, 1.584994, 36.120327], [1.074161, 1.648788, 43.789626], [3.851955, 1.10997, 27.813371], [3.906419, 1.161682, 35.530699], [3.851685, 1.091189, 43.380637], [1.633028, 4.38233, 28.244356], [1.590581, 4.335318, 36.065832], [1.6573, 4.401338, 43.756394], [4.410561, 3.847982, 27.772191], [4.333931, 3.912006, 35.476205], [4.416766, 3.838318, 43.36364], [5.364632, 5.487183, 22.089502], [5.14056, 5.346851, 29.966365], [5.123471, 5.347241, 37.746217], [5.254563, 5.339998, 45.483723], [3.17538, 2.715169, 29.963135], [3.194495, 2.711662, 37.746217], [3.086039, 2.746822, 45.466862], [0.022715, -0.050776, 24.116231], [0.0, 0.0, 31.902363], [-0.013325, -0.006954, 39.672723], [2.764067, 2.732438, 24.127147], [2.7485, 2.7485, 31.902363], [2.770379, 2.751918, 39.676186], [2.73847, 2.7711, 0.092419], [-0.027067, -0.017806, 28.026978], [0.0, 0.0, 35.798266], [0.027236, 0.00386, 43.55118], [2.795002, 2.771515, 28.020362], [2.7485, 2.7485, 35.798266], [2.703194, 2.722347, 43.570936], [2.78243, 5.385341, 26.022898], [2.793052, 5.320089, 33.850314], [2.807504, 5.313309, 41.632256], [5.653136, 2.443806, 26.104175], [5.485999, 2.513268, 33.850314], [5.561596, 2.481067, 41.614127], [2.769638, 0.004624, 22.413258], [2.6932, 0.186131, 29.958241], [2.703948, 0.176911, 37.746217], [2.731437, 0.089219, 45.56681], [-0.022307, 3.003151, 29.928537], [0.011001, 2.983732, 37.746217], [-0.180747, 2.98582, 45.420892]]}}, "run_times": ["r²SCAN relaxation of a strained layer in the DFT code, 4 runs (20 atoms): 33 to 57 s each on 16 vCPUs (AMD EPYC, Intel Xeon).", "r²SCAN bands and permittivity of a strained layer in the DFT code, 2 runs (20 atoms): 79 to 86 s each on 16 vCPUs (AMD EPYC, Intel Xeon).", "r²SCAN, HSE06, dielectric-dependent hybrid and spin–orbit levels of a strained layer in the DFT code, 2 runs (20 atoms): 69 to 143 s each on 16 vCPUs (AMD EPYC).", "r²SCAN relaxation of the superlattice (120 atoms): 244 s on 16 vCPUs (AMD EPYC)."]}